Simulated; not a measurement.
{"formula": "Ba13Mg2", "space_group": "P-1", "property": "magnetic moments under pressure", "method": {"name": "r²SCAN, from cells of slightly less and more volume with the shape and atoms relaxed, at 0 K", "program": "dft", "known_error": "In our tests of r²SCAN on three strongly magnetic metals, the net moment's fall with pressure was within 12% of the measured one in two of them, but three times too small in YFe₂, and in 29 crystals whose d ln m/d ln V was 1 or more, another meta-GGA found no magnetic order in half, and typically differed by a factor of two in the rest."}, "caution": "Some of these results are doubtful; see the notes after them.", "values": {"log_moment_slope_with_log_volume": 0.2, "hydrostatic_bulk_modulus_GPa": 8.8}, "structure": {"cell": {"a": 8.416, "b": 10.644, "c": 11.71, "alpha": 62.62, "beta": 89.92, "gamma": 79.62}, "sites": [["Ba", "1a", 0, 0, 0], ["Ba", "2i", 0.0292, 0.5575, 0.6528], ["Ba", "2i", 0.1749, 1.0119, 0.64], ["Ba", "2i", 0.243, 0.6013, -0.0067], ["Ba", "2i", 0.2939, 0.117, 0.2346], ["Ba", "2i", 0.4189, 0.2127, 0.8422], ["Ba", "2i", 0.4953, 0.346, 0.416], ["Mg", "2i", 0.1897, 0.7292, 0.3233]], "relaxed_in": "r²SCAN", "starting_structure": "a calculated one from the Alexandria database"}, "ground_state": {"method": "r²SCAN", "program": "dft", "energy_above_hull_meV_per_atom": 21, "magnetic_order": "antiferromagnetic", "kind_of_order_is_decided_in_this_method": false}, "notes_on_the_results": {"notes": ["Those differ slightly, which adds to the error of any difference between the runs, and can by itself fail a check.", "With 2% less and more volume (steps of 0.02 in ln V), and the shape and atoms relaxed, in the same magnetic order, the pressure changes by +0.18 and −0.17 GPa, which is a bulk modulus of 8.8 GPa. Each 1% of volume changes a by 0.35%, b by 0.30% and c by 0.34%, and the angles too.", "The integral of the spin density's size, which is 0.63 μB per atom, changes by −0.45% when squeezed and by +0.35% when stretched, so d ln m/d ln V is 0.20.", "The remaining notes are on the crystal's structure and ground state.", "The magnetic order is undecided, since the lowest states are too close to rank with confidence. Only some starts reach its moments, and DFT often gives such a metal moments that the real one lacks, so this one's may not be real."]}, "run_times": {"this_property": ["r²SCAN relaxation in a fixed cell, 9 runs (30 atoms, 60 k-points, spin-polarised): from 8.1 min (3 steps) to 24 min (4 steps) on 16 vCPUs, summing to 2.6 h.", "r²SCAN relaxation in a fixed cell (30 atoms, 60 k-points, spin-polarised, 3 steps): 2.0 h on 32 vCPUs (Intel Xeon).", "Together these used 107 vCPU-hours."]}}